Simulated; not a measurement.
{"formula": "PrRu4Sb12", "space_group": "Im-3", "property": "core-level binding energy in X-ray photoemission", "of": {"line": "Ru 3d5/2"}, "method": {"name": "HSE06 without the valence electrons' spin–orbit coupling, with a core electron lifted to the Fermi level on one atom in a supercell of 34 atoms, and the valence electrons relaxed (ΔSCF)", "program": "our DFT code", "known_error": "In our tests without moments, this calculation in HSE06 put 15 measured lines of elements past Ti too low by 0.4 to 2.8 eV, so only differences between one element's crystals should be set against measurements."}, "notes": ["The energies are the calculation's own, with no measured line to set their scale. In the supercell, our DFT code's search for a lower state of the electrons was off. Satellites, vibrations and surfaces are left out.", "The remaining notes are on the crystal's structure and ground state.", "Pr is calculated as trivalent, with its 4f electrons held in the core, so their moment and levels are left out. Its PAW file is pslibrary's, regenerated with an added f projector that was set by agreement with VASP.", "The ground state's values with spin–orbit coupling are our DFT code's without it, plus the changes that VASP finds in r²SCAN, since our DFT code can't add it with our PAW files that hold 4f electrons in the core."], "values": {"binding_energy_from_the_fermi_level_eV": 277.16, "counted_from": "the Fermi level"}, "structure": {"cell": {"a": 9.334}, "sites": [["Pr", "2a", 0, 0, 0], ["Ru", "8c", 0.25, 0.25, 0.25], ["Sb", "24g", 0, 0.1579, 0.341]], "relaxed_in": "r²SCAN", "starting_structure": "a calculated one from the Open Quantum Materials Database"}, "ground_state": {"method": "r²SCAN", "program": "our DFT code", "energy_above_hull_meV_per_atom": 0, "magnetic_order_without_4f_moments": "none"}, "notes_on_the_results": {"notes": ["The same calculation in plain r²SCAN gives 279.22 eV. Part of that difference is the core's own, and alike in all of the element's crystals."]}, "run_times": {"this_property": ["Our DFT code, HSE06 single point (17 atoms, 4×4×4 k-mesh): 2.1 min on 16 vCPUs (AMD EPYC).", "Our DFT code, HSE06 ΔSCF core-level binding energy from a ground state and a spin-polarised core-hole run (34 atoms, 32 k-points): 22 min on 32 vCPUs (Intel Xeon).", "Our DFT code, r²SCAN single point (17 atoms, 4×4×4 k-mesh): 16 s on 4 vCPUs (Intel Xeon).", "Our DFT code, r²SCAN ΔSCF core-level binding energy from a ground state and a spin-polarised core-hole run (34 atoms, 32 k-points): 67 s on 16 vCPUs (AMD EPYC).", "Together these used 13 vCPU-hours."]}}